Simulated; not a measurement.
{"formula": "CuScS2", "space_group": "P3m1", "property": "band gap", "method": {"name": "HSE06, without phonons or spin–orbit coupling, but for the values that name the coupling", "program": "dft", "known_error": "In our tests on 80 compounds of Cu or Ag, HSE06 missed the measured gap by 0.35 eV on average, and was usually too narrow."}, "values": {"band_gap_eV": 1.89, "gap_type": "indirect", "valence_top_at": "Γ", "conduction_bottom_at": "L", "least_direct_gap_eV": 2.68, "least_direct_gap_at": "Γ", "band_gap_with_spin_orbit_eV": 1.88}, "measured": ["The measured band gap is 1.8 eV, an indirect gap, at an unstated temperature, by optical absorption, taken here to be of the form with space group P3m1 (quoted by Scanlon and Watson, Applied Physics Letters, 2010).", "The measured least direct gap is 2.3 eV, at an unstated temperature, by optical absorption (quoted by Scanlon and Watson, Applied Physics Letters, 2010).", "A measured gap includes the effects of vibrations and of spin–orbit coupling, which usually narrow it, and an optical one is lower again by the exciton's binding. Where the gap is indirect, a value that isn't said to be direct or indirect may be the lowest direct gap.", "Measured: band gap 2.05 eV (powder, diffuse reflection spectroscopy)."], "structure": {"cell": {"a": 3.734, "c": 5.998}, "sites": [["Cu", "1a", 0, 0, 0], ["Sc", "1b", "1/3", "2/3", 0.3988], ["S", "1a", 0, 0, 0.6232], ["S", "1c", "2/3", "1/3", 0.1401]], "relaxed_in": "r²SCAN", "starting_structure": "a measured one from the Crystallography Open Database"}, "ground_state": {"method": "r²SCAN", "program": "dft", "energy_above_hull_meV_per_atom": 0, "band_gap_eV": 1.08, "magnetic_order": "none"}, "notes_on_the_results": {"notes": ["The gap with spin–orbit coupling is HSE06's, less the 0.01 eV that the coupling takes from the gap in r²SCAN on this structure."]}, "run_times": {"this_property": ["HSE06 single point with band energies (4 atoms, 243 k-points, bands at 2 k-points): 40 s on 16 vCPUs (AMD EPYC).", "r²SCAN+SOC single point with band energies (4 atoms, 144 k-points, with a search for the band edges): 67 s on 4 vCPUs (AMD EPYC).", "Together these used 15 vCPU-minutes.", "Of these, the runs added for a study of the band edges with spin–orbit coupling used 4.5 vCPU-minutes."]}}